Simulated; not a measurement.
{"formula": "ThOS", "space_group": "P4/nmm", "property": "spin–orbit splittings at the band edges", "method": {"name": "r²SCAN with spin–orbit coupling", "program": "dft", "known_error": "In our tests on 11 semiconductors with no atom heavier than tellurium, r²SCAN's split-off energies were typically 5% under the measured ones (in Carrier and Wei, arXiv:cond-mat/0403409), while its gaps are usually too narrow, and its spin splittings have had only one test against measurement (Sakano et al., arXiv:1205.3005)."}, "notes": ["The bands, and so the gap, were made self-consistent with spin–orbit coupling, with no atom moved.", "The crystal has an inversion, which with time reversal keeps every level twofold, so no band's spins are split.", "The remaining notes are on the crystal's structure and ground state.", "The gap in r²SCAN is typically 20 to 30% too narrow, by our tests.", "With spin–orbit coupling a gap in r²SCAN is usually too narrow, so it needn't be nearer the real one than the gap without."], "values": {"r²SCAN_gap_without_the_coupling_eV": 1.53, "r²SCAN_gap_with_the_coupling_eV": 1.41, "valence_top_at": "Γ", "conduction_bottom_at": "Γ", "valence_split_off_energy_eV": 0.46, "valence_spin_splitting_meV": 0, "valence_spin_splitting_coefficient_α_eV_Å": 0, "conduction_spin_splitting_meV": 0, "conduction_spin_splitting_coefficient_α_eV_Å": 0}, "measured": ["Measured: band gap 2.22 eV (single crystal, single-crystal optical absorption)."], "structure": {"origin_choice": 2, "cell": {"a": 3.977, "c": 6.772}, "sites": [["Th", "2c", 0.25, 0.25, 0.1995], ["O", "2a", 0.75, 0.25, 0], ["S", "2c", 0.25, 0.25, 0.6393]], "relaxed_in": "r²SCAN", "starting_structure": "a measured one from the Crystallography Open Database"}, "ground_state": {"method": "r²SCAN", "program": "dft", "energy_above_hull_meV_per_atom": 0, "magnetic_order": "none"}, "notes_on_the_results": {"notes": ["Without the coupling, the valence edge at Γ has three levels within 21 meV. With it, the second pair of levels there lies 24 meV lower than the first, and the third 471 meV lower. That fits one threefold level which the crystal field has split, with a split-off energy of 458 meV, though the levels' orbitals weren't examined.", "Without the coupling, the conduction edge isn't a threefold level that lies clear of the other bands, so it gets no split-off energy."]}, "run_times": {"this_property": ["r²SCAN+SOC single point with band energies (6 atoms, 96 k-points, with a search for the band edges over many further k-points): 7 s on 16 vCPUs (AMD EPYC)."]}}